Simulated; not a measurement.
{"formula": "YIn3S6", "space_group": "P2_1/m", "property": "orbital make-up of the electronic states", "method": {"name": "r²SCAN, with Löwdin's projections of the states", "program": "our DFT code", "known_error": "In our tests on 61 crystals, our DFT code and VASP agreed within 0.05 eV on a centre and 1 point on a share nine times in ten, but another choice of orbitals often changes a share by 10 to 60% of itself, and typically moves a centre by 0.1 eV, or by 0.3 for an early metal's d and 0.7 for a metal's p."}, "notes": ["Our DFT code projects the states on free atoms' orbitals, made orthogonal by Löwdin's method, and our own script averages over energy, so counts and shares are approximate.", "A shell's centre is the mean energy of the middle 80% of its filled states, over all its element's atoms, and its marks are the means around their 10% and 90% points. Its count includes its share of the bonds, so a formally empty shell has one too.", "Energies are from the valence-band top, and states are counted down to −17 eV. A shell may have gaps between its marks, so its centre is a mean and needn't be a level. Weight in a distant band can pull a mark far out, and the centre too.", "The shares of the highest filled and the lowest empty state are means over any states that are degenerate with them. Those within 0.3 eV can differ, since a flatter band nearby can outweigh that state.", "The rest of the states lies in shells that aren't named, such as most elements' outer s, or in no orbital, as between the atoms. Most metals' empty p shells aren't projected on, so their neighbours' counts and shares take in part of that weight.", "The d shell of Y is wide enough to take in part of the neighbours' states, so its weight in the filled states can be too high.", "These states are calculated without spin–orbit coupling, which would split In 5p.", "The remaining notes are on the crystal's structure and ground state.", "The gap in r²SCAN is typically 20 to 30% too narrow, by our tests."], "structure": {"cell": {"a": 10.85, "b": 3.852, "c": 11.221, "beta": 111.95}, "sites": [["Y", "2e", 0.2019, 0.25, 0.051], ["In", "2e", 0.334, 0.25, 0.4387], ["In", "2e", 0.5962, 0.25, 0.1692], ["In", "2e", 0.9824, 0.25, 0.7048], ["S", "2e", 0.1049, 0.25, 0.4515], ["S", "2e", 0.2396, 0.25, 0.7976], ["S", "2e", 0.5616, 0.25, 0.3961], ["S", "2e", 0.5895, 0.25, 0.9283], ["S", "2e", 0.7606, 0.25, 0.7449], ["S", "2e", 0.9631, 0.25, 0.101]], "relaxed_in": "r²SCAN", "starting_structure": "a calculated one from the Alexandria database"}, "values": {"filled_shells": {"Y 4d": {"electrons_per_atom": 1.7, "centre_eV": null, "lower_mark_eV": null, "upper_mark_eV": -0.9}, "In 5s": {"electrons_per_atom": 0.9, "centre_eV": -6.07, "lower_mark_eV": -12.7, "upper_mark_eV": -3.3}, "In 5p": {"electrons_per_atom": 1.5, "centre_eV": null, "lower_mark_eV": null, "upper_mark_eV": -1.8}, "S 3p": {"electrons_per_atom": 4.7, "centre_eV": -2.33, "lower_mark_eV": -5.0, "upper_mark_eV": -0.7}}, "shares_within_0.3_eV_of_the_valence_band_top_percent": {"S 3p": 92, "Y 4d": 2, "In 5p": 2, "In 5s": 1, "the rest": 3}, "shares_within_0.3_eV_of_the_conduction_band_bottom_percent": {"In 5s": 38, "S 3p": 25, "Y 4d": 19, "In 5p": 3, "the rest": 14}, "shares_of_the_highest_filled_state_percent": {"S 3p": 94, "Y 4d": 2, "In 5p": 2, "In 5s": 1, "the rest": 2}, "shares_of_the_lowest_empty_state_percent": {"In 5s": 49, "S 3p": 16, "In 5p": 4, "the rest": 31}}, "ground_state": {"method": "r²SCAN", "program": "our DFT code", "energy_above_hull_meV_per_atom": 34, "magnetic_order": "none"}, "notes_on_the_results": {"notes": ["Part of Y 4d lies far down, among the s bands, which pull its lower mark down to −11.8 eV, and can pull its centre too, which comes out at −3.54 eV, so neither is given as a value.", "Part of In 5p lies far down, among the s bands, which pull its lower mark down to −12.8 eV, and can pull its centre too, which comes out at −6.11 eV, so neither is given as a value."]}, "run_times": {"this_property": ["Our DFT code, r²SCAN single point with density of states (20 atoms, 63 k-points, 540-point k-mesh for the density of states): 35 s on 16 vCPUs (AMD EPYC)."]}}